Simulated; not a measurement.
{"formula": "ScSe2Br2", "space_group": "P-1", "property": "refractive index and optical absorption", "method": {"name": "r²SCAN+rVV10 by independent particles, moved to HSE06's gap, without excitons, local fields, phonons or spin–orbit coupling", "program": "dft", "known_error": "In our tests on 54 crystals with direct gaps over 1.2 eV, it missed the refractive index measured below the gap by 3% on average, while Abbe numbers were about a quarter too high, and absorption near the edge was often only half the measured."}, "notes": ["Local fields would lower the index and the absorption most for light polarised perpendicular to its layers. In our tests on four layered semiconductors, that index less the one within the layers was 0.2 to 0.6 too high, so a large birefringence may be half the real one, and a small one many times too small or of the wrong sign.", "The onsets share the error of HSE06's gap. In our tests on 150 semiconductors to which it gave 1 to 4 eV, HSE06 missed the measured gap by 0.3 eV on average, and was up to about 1 eV too narrow in ionic ones.", "Coordinates of k are in the reciprocal axes of the conventional cell.", "The remaining notes are on the crystal's structure and ground state.", "The gap in r²SCAN+rVV10 is typically 20 to 30% too narrow, by our tests."], "caution": "Some of these results are doubtful; see the notes after them.", "values": {"refractive_index_at_long_wavelengths": 2.39, "electronic_permittivity": 5.73, "refractive_index_at_589_nm": 3.13, "refractive_index_at_589_nm_by_polarisation": {"at 10° from a": 2.75, "at 24° from b": 3.02, "at 18° from c": 3.58}, "birefringence_at_long_wavelengths": 0.268, "birefringence_at_589_nm": 0.824, "abbe_number": null, "onset_of_direct_absorption_at_1_per_μm_eV": 2.06, "onset_above_band_gap_eV": 0.17, "onset_of_direct_absorption_at_10_per_μm_eV": 2.1, "direct_absorption_at_589_nm_per_μm": 11, "efficiency_of_an_ideal_solar_cell_0.5_μm_thick_by_direct_absorption_percent": 16.0}, "structure": {"cell": {"a": 6.901, "b": 7.401, "c": 7.736, "alpha": 58.3, "beta": 85.88, "gamma": 62.57}, "sites": [["Sc", "2i", 0.1605, 0.1776, 0.4961], ["Se", "2i", 0.0705, 0.3073, 0.795], ["Se", "2i", 0.2397, 0.552, 0.4205], ["Br", "2i", 0.1539, 0.7707, 0.7568], ["Br", "2i", 0.4106, 0.1069, 0.2414]], "relaxed_in": "r²SCAN+rVV10", "starting_structure": "a calculated one from the Alexandria database"}, "ground_state": {"method": "r²SCAN+rVV10", "program": "dft", "energy_above_hull_meV_per_atom": 90, "magnetic_order": "none"}, "notes_on_the_results": {"notes": ["Every transition is moved up by 0.59 eV, which makes the least direct gap 2.06 eV, as in HSE06. The band gap in HSE06 is 1.89 eV, and without phonons nothing is absorbed between the two.", "The transition across r²SCAN+rVV10's least direct gap, at a point near k = (0.28, 0.57, 0), is weak: its Kane energy 2|p|²/m is 0.16 eV, as a mean over polarisations. The first transition at that point whose mean Kane energy is 1 eV or more lies 1.76 eV higher. But absorption is strong just above that gap, so the transition across the least direct gap doesn't describe the edge.", "The polarisations' onsets lie close together: their spread, from where one reaches 1 per μm to where all do, is 0.05 eV.", "Up to 9 eV, the mean ε₂, smoothed by 0.1 eV, has 5 peaks, of which the lowest in energy and the most prominent are 1.8 at 2.1 eV, 5.1 at 3.7 eV, 6.5 at 5.0 eV and 4.3 at 7.4 eV.", "Light of 589 nm lies above the direct gap, so the index there is the real part of a complex one, which we haven't tested and which can change fast with the wavelength. The mean index rises by 0.2222 from 656 to 486 nm, for an Abbe number of 9.4, which doesn't count, since the crystal absorbs at or near those wavelengths.", "Sunlight (AM1.5G) offers 17.1 mA/cm² above the band gap of 1.89 eV, of which a film 500 nm thick on a mirror, with no reflection at its front, absorbs 11.0 by direct transitions. With only the radiative loss of a perfect absorber with that gap, a film's efficiency would be 16.0%."]}, "run_times": {"this_property": ["HSE06 single point with band energies (10 atoms, 60 k-points, bands at 10 k-points): 39 s on 32 vCPUs (Intel Xeon).", "r²SCAN+rVV10 single point with independent-particle optics (10 atoms, 4×4×4 k-mesh, 119 bands, k·p interpolation between the k-points): 2.4 min on 4 vCPUs (Intel Xeon).", "r²SCAN+rVV10 single point with independent-particle optics (10 atoms, 4×4×4 k-mesh, 1 k-point for the optics, 27 empty bands): 57 s on 4 vCPUs (Intel Xeon).", "Together these used 34 vCPU-minutes."]}}